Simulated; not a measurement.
{"formula": "C16H17N3O4", "space_group": "P-1", "property": "electric field gradients and quadrupole couplings", "method": {"name": "r²SCAN+rVV10", "program": "dft", "known_error": "In our tests on 74 crystals, 83 quadrupole couplings of various elements lay typically 10% from the measured ones, and within 25% four times in five, though small ones can be far off."}, "notes": ["The gradients are for atoms at rest. Vzz is the tensor's principal value of largest size. A coupling is the size of eQVzz/h, for the isotope's tabulated quadrupole moment Q (Stone, IAEA, INDC(NDS)-0833, 2021). A site's number counts its element's sites in the structure's order.", "Our tests had no ²H, and no ¹⁴N in a molecule. Where water or a CH₃, NH₃ or NH₄ group turns, a measured coupling is an average, and can be far smaller."], "caution": "Some of these results are doubtful; see the notes after them.", "values": {"sites": {"C1": {"Vzz_1e21_V_per_m2": 3.26, "asymmetry": 0.21}, "C2": {"Vzz_1e21_V_per_m2": 2.11, "asymmetry": 0.77}, "C3": {"Vzz_1e21_V_per_m2": 2.27, "asymmetry": 0.42}, "C4": {"Vzz_1e21_V_per_m2": 3.36, "asymmetry": 0.22}, "C5": {"Vzz_1e21_V_per_m2": 3.02, "asymmetry": 0.18}, "C6": {"Vzz_1e21_V_per_m2": 3.14, "asymmetry": 0.21}, "C7": {"Vzz_1e21_V_per_m2": -2.97, "asymmetry": 0.73}, "C8": {"Vzz_1e21_V_per_m2": 3.4, "asymmetry": 0.67}, "C9": {"Vzz_1e21_V_per_m2": 2.68, "asymmetry": 0.11}, "C10": {"Vzz_1e21_V_per_m2": 2.96, "asymmetry": 0.11}, "C11": {"Vzz_1e21_V_per_m2": 3.08, "asymmetry": 0.1}, "C12": {"Vzz_1e21_V_per_m2": 3.1, "asymmetry": 0.22}, "C13": {"Vzz_1e21_V_per_m2": 2.94, "asymmetry": 0.12}, "C14": {"Vzz_1e21_V_per_m2": 0.76, "asymmetry": 0.57}, "C15": {"Vzz_1e21_V_per_m2": 3.39, "asymmetry": 0.29}, "C16": {"Vzz_1e21_V_per_m2": 3.89, "asymmetry": 0.13}, "H1": {"Vzz_1e21_V_per_m2": 2.86, "asymmetry": 0.06, "isotope": "2H", "quadrupole_coupling_size_MHz": 0.198, "highest_NQR_line_MHz": 0.151}, "H2": {"Vzz_1e21_V_per_m2": 2.49, "asymmetry": 0.23, "isotope": "2H", "quadrupole_coupling_size_MHz": 0.172, "highest_NQR_line_MHz": 0.139}, "H3": {"Vzz_1e21_V_per_m2": 2.87, "asymmetry": 0.04, "isotope": "2H", "quadrupole_coupling_size_MHz": 0.198, "highest_NQR_line_MHz": 0.151}, "H4": {"Vzz_1e21_V_per_m2": 2.65, "asymmetry": 0.09, "isotope": "2H", "quadrupole_coupling_size_MHz": 0.183, "highest_NQR_line_MHz": 0.141}, "H5": {"Vzz_1e21_V_per_m2": 2.74, "asymmetry": 0.03, "isotope": "2H", "quadrupole_coupling_size_MHz": 0.189, "highest_NQR_line_MHz": 0.144}, "H6": {"Vzz_1e21_V_per_m2": 2.77, "asymmetry": 0.03, "isotope": "2H", "quadrupole_coupling_size_MHz": 0.191, "highest_NQR_line_MHz": 0.145}, "H7": {"Vzz_1e21_V_per_m2": 2.88, "asymmetry": 0.08, "isotope": "2H", "quadrupole_coupling_size_MHz": 0.199, "highest_NQR_line_MHz": 0.153}, "H8": {"Vzz_1e21_V_per_m2": 2.86, "asymmetry": 0.06, "isotope": "2H", "quadrupole_coupling_size_MHz": 0.198, "highest_NQR_line_MHz": 0.152}, "H9": {"Vzz_1e21_V_per_m2": 2.77, "asymmetry": 0.06, "isotope": "2H", "quadrupole_coupling_size_MHz": 0.191, "highest_NQR_line_MHz": 0.146}, "H10": {"Vzz_1e21_V_per_m2": 2.83, "asymmetry": 0.05, "isotope": "2H", "quadrupole_coupling_size_MHz": 0.196, "highest_NQR_line_MHz": 0.149}, "H11": {"Vzz_1e21_V_per_m2": 2.67, "asymmetry": 0.07, "isotope": "2H", "quadrupole_coupling_size_MHz": 0.184, "highest_NQR_line_MHz": 0.142}, "H12": {"Vzz_1e21_V_per_m2": 2.89, "asymmetry": 0.06, "isotope": "2H", "quadrupole_coupling_size_MHz": 0.199, "highest_NQR_line_MHz": 0.153}, "H13": {"Vzz_1e21_V_per_m2": 2.83, "asymmetry": 0.05, "isotope": "2H", "quadrupole_coupling_size_MHz": 0.196, "highest_NQR_line_MHz": 0.149}, "H14": {"Vzz_1e21_V_per_m2": 2.84, "asymmetry": 0.04, "isotope": "2H", "quadrupole_coupling_size_MHz": 0.196, "highest_NQR_line_MHz": 0.149}, "H15": {"Vzz_1e21_V_per_m2": 2.7, "asymmetry": 0.09, "isotope": "2H", "quadrupole_coupling_size_MHz": 0.186, "highest_NQR_line_MHz": 0.144}, "H16": {"Vzz_1e21_V_per_m2": 2.69, "asymmetry": 0.09, "isotope": "2H", "quadrupole_coupling_size_MHz": 0.186, "highest_NQR_line_MHz": 0.144}, "H17": {"Vzz_1e21_V_per_m2": 3.12, "asymmetry": 0.18, "isotope": "2H", "quadrupole_coupling_size_MHz": 0.216, "highest_NQR_line_MHz": 0.171}, "O1": {"Vzz_1e21_V_per_m2": -22.0, "asymmetry": 0.69, "isotope": "17O", "quadrupole_coupling_size_MHz": 13.6, "highest_NQR_line_MHz": 3.79}, "O2": {"Vzz_1e21_V_per_m2": -14.5, "asymmetry": 0.32, "isotope": "17O", "quadrupole_coupling_size_MHz": 8.96, "highest_NQR_line_MHz": 2.64}, "O3": {"Vzz_1e21_V_per_m2": -22.0, "asymmetry": 0.71, "isotope": "17O", "quadrupole_coupling_size_MHz": 13.6, "highest_NQR_line_MHz": 3.79}, "O4": {"Vzz_1e21_V_per_m2": -15.8, "asymmetry": 0.97, "isotope": "17O", "quadrupole_coupling_size_MHz": 9.78, "highest_NQR_line_MHz": 2.6}, "N1": {"Vzz_1e21_V_per_m2": -7.3, "asymmetry": 0.86, "Vzz_axis": "at 88° to the line to its nearest atom, an H", "isotope": "14N", "quadrupole_coupling_size_MHz": 3.61, "highest_NQR_line_MHz": 3.48}, "N2": {"Vzz_1e21_V_per_m2": -11.5, "asymmetry": 0.16, "Vzz_axis": "at 44° to its shortest bond (to C)", "isotope": "14N", "quadrupole_coupling_size_MHz": 5.69, "highest_NQR_line_MHz": 4.49}, "N3": {"Vzz_1e21_V_per_m2": -2.45, "asymmetry": 0.15, "Vzz_axis": "at 61° to its shortest bond (to O)", "isotope": "14N", "quadrupole_coupling_size_MHz": 1.21, "highest_NQR_line_MHz": 0.954}}}, "structure": {"cell": {"a": 6.433, "b": 10.534, "c": 11.297, "alpha": 75.4, "beta": 85.52, "gamma": 75.97}, "sites": [["C", "2i", 0.0132, 0.2473, 0.4899], ["C", "2i", 0.0337, 0.4007, 0.1616], ["C", "2i", 0.0885, 0.3145, 0.5696], ["C", "2i", 0.0944, 0.0823, 0.3674], ["C", "2i", 0.0974, 0.746, 0.9798], ["C", "2i", 0.1161, 0.2192, 0.0563], ["C", "2i", 0.1223, 0.8887, 0.6577], ["C", "2i", 0.1196, 0.4701, 0.2389], ["C", "2i", 0.1609, 0.1511, 0.4412], ["C", "2i", 0.1796, 0.5669, 0.874], ["C", "2i", 0.1792, 0.2948, 0.1254], ["C", "2i", 0.2042, 0.7223, 0.5407], ["C", "2i", 0.2434, 0.6402, 0.9453], ["C", "2i", 0.2708, 0.0999, 0.0268], ["C", "2i", 0.2718, 0.7893, 0.6151], ["C", "2i", 0.4533, 0.7391, 0.2387], ["H", "2i", 0.1481, 0.8037, 0.0347], ["H", "2i", 0.1904, 0.4396, 0.7034], ["H", "2i", 0.2068, 0.0062, 0.3312], ["H", "2i", 0.2611, 0.3009, 0.5771], ["H", "2i", 0.2489, 0.0908, 0.9347], ["H", "2i", 0.246, 0.0073, 0.0907], ["H", "2i", 0.2968, 0.4858, 0.8474], ["H", "2i", 0.329, 0.1282, 0.4634], ["H", "2i", 0.3172, 0.6453, 0.5057], ["H", "2i", 0.3432, 0.2694, 0.1556], ["H", "2i", 0.2863, 0.7812, 0.2609], ["H", "2i", 0.4087, 0.6144, 0.9734], ["H", "2i", 0.4356, 0.1047, 0.0366], ["H", "2i", 0.4368, 0.7637, 0.643], ["H", "2i", 0.4653, 0.7331, 0.1428], ["H", "2i", 0.4484, 0.1933, 0.7508], ["H", "2i", 0.4363, 0.5525, 0.3098], ["O", "2i", 0.0635, 0.0492, 0.7701], ["O", "2i", 0.3143, 0.4524, 0.2514], ["O", "2i", 0.3919, 0.9519, 0.7352], ["O", "2i", 0.469, 0.3896, 0.6815], ["N", "2i", 0.0266, 0.4481, 0.7019], ["N", "2i", 0.0491, 0.6122, 0.3716], ["N", "2i", 0.197, 0.9674, 0.7265]], "relaxed_in": "r²SCAN+rVV10", "starting_structure": "a measured one from the Crystallography Open Database"}, "ground_state": {"method": "r²SCAN+rVV10", "program": "dft", "energy_above_hull_meV_per_atom": 289, "magnetic_order": "none"}, "notes_on_the_results": {"notes": ["By Löwdin's projections, N1's p orbital along the axis of Vzz holds 1.55 electrons, and the two across it 1.19 each on average; N2's p orbital along the axis of Vzz holds 1.58 electrons, and the two across it 1.08 each on average; N3's p orbital along the axis of Vzz holds 1.13 electrons, and the two across it 1.06 each on average. These counts move charge from anions to cations, so they compare only between sites with like neighbours, and to about 0.03 electron. In our tests such counts followed large changes of a gradient, but not always those of about 10%.", "Where the asymmetry is near 1, Vzz's sign and axis say little.", "The remaining notes are on the crystal's structure and ground state.", "Its volume ends 9% smaller than in the measured structure from which it began. The calculation leaves out thermal and zero-point expansion.", "In our tests on crystals of molecules, so narrow a gap in r²SCAN+rVV10 was typically 25 to 40% narrower than HSE06's, which may itself be too narrow."]}, "run_times": {"this_property": ["r²SCAN+rVV10 single point with electric field gradients (80 atoms, 72 k-points): 48 s on 16 vCPUs (Intel Xeon).", "r²SCAN+rVV10 single point (80 atoms, 72 k-points): 86 s on 16 vCPUs (Intel Xeon).", "Together these used 36 vCPU-minutes."]}}